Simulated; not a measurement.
{"formula": "Cr(SeO3)2", "space_group": "P2_1/c", "property": "band gap and magnetic moments under pressure", "method": {"name": "r²SCAN+U (U = 1 eV on Cr), from cells of slightly less and more volume with the shape and atoms relaxed, at 0 K", "program": "dft", "known_error": "In our tests of r²SCAN on nine mostly stiff crystals without moments, the gap's dE/d ln V was on average 1.0 eV from the measured one and its dE/dP 7 meV per GPa, though a soft crystal's error per GPa can be many times that, and those tests say nothing of a magnet's slopes."}, "notes": ["The remaining notes are on the crystal's structure and ground state.", "r²SCAN+U can choose the wrong magnetic order, or give one to a crystal that really has none."], "caution": "Some of these results are doubtful; see the notes after them.", "values": {"gap_slope_with_pressure_meV_per_GPa": 18.5, "gap_slope_with_log_volume_eV": -0.58, "least_direct_gap_slope_with_log_volume_eV": -0.5, "log_moment_slope_with_log_volume": 0.14, "hydrostatic_bulk_modulus_GPa": 31.5}, "structure": {"cell": {"a": 5.13, "b": 6.894, "c": 8.921, "beta": 124.87}, "sites": [["Cr", "2a", 0, 0, 0], ["Se", "4e", 0.3106, 0.1722, 0.8003], ["O", "4e", 0.1909, 0.0906, 0.2414], ["O", "4e", 0.2882, 0.7107, 0.5907], ["O", "4e", 0.2967, 0.1623, 0.9867]], "relaxed_in": "r²SCAN+U (U = 1 eV on Cr)", "starting_structure": "a guess, made by putting other elements into another crystal's structure, and relaxing or resizing it with learned potentials"}, "ground_state": {"method": "r²SCAN+U", "program": "dft", "energy_above_hull_meV_per_atom": 0, "band_gap_eV": 0.59, "magnetic_order": "ferromagnetic"}, "notes_on_the_results": {"notes": ["With 2% less and more volume (steps of 0.02 in ln V), and the shape and atoms relaxed, in the same magnetic order, the pressure changes by +0.64 and −0.62 GPa, which is a bulk modulus of 31.5 GPa. Each 1% of volume changes a by 0.05%, b by 0.75% and c by 0.21%, and the angles too.", "The r²SCAN+U gap changes by +11 meV when squeezed and by −12 meV when stretched, so dE/d ln V is −0.58 eV and dE/dP is 18.5 meV per GPa.", "The least direct gap changes by +9 meV when squeezed and by −11 meV when stretched, so its dE/d ln V is −0.50 eV and its dE/dP is 15.9 meV per GPa.", "The integral of the spin density's size, which is 0.28 μB per atom, changes by −0.26% when squeezed and by +0.32% when stretched, so d ln m/d ln V is 0.14. The net moment doesn't change.", "A slope of under 1 eV in the volume is within the method's error, so even its sign is unsure.", "The remaining notes are on the crystal's structure and ground state.", "In our tests on oxides of tetravalent or pentavalent Cr, so narrow a gap in r²SCAN with a U was typically a quarter of HSE06's. So it may be several times too narrow, though the only one that we could set against measurement was too wide."]}, "run_times": {"this_property": ["r²SCAN+U relaxation in a fixed cell, 9 runs (18 atoms, 144 k-points, spin-polarised): from 31 s (2 steps) to 67 s (6 steps) on 16 vCPUs (AMD EPYC), summing to 7.2 min.", "r²SCAN+U single point with band energies, 3 runs (18 atoms, 144 k-points, bands at 62 k-points, spin-polarised): 27 to 30 s each on 16 vCPUs (AMD EPYC), summing to 85 s.", "Together these used 2.3 vCPU-hours."]}}